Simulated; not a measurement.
{"formula": "La2MnZnAs2O2", "space_group": "P-4m2", "property": "effective masses", "method": {"name": "r²SCAN without spin–orbit coupling or phonons, as the bare bands' conductivity masses, averaged over each edge's carriers at 300 K", "program": "The DFT code and BoltzTraP2 26.3.1", "known_error": "We have no test on magnets, whose masses depend strongly on the functional."}, "notes": ["A carrier's mass is the harmonic mean over directions.", "The distance to the next band is the least at one k-point, among the states within 0.1 eV of the edge.", "The moments are held in their order, which a real crystal may have lost at 300 K. Another order, even of nearly the same energy, can halve or double a heavy mass.", "The remaining notes are on the crystal's structure and ground state.", "r²SCAN can choose the wrong magnetic order, or give one to a crystal that really has none."], "caution": "The crystal's structure or ground state is in some doubt; see the notes after the results.", "structure": {"cell": {"a": 4.101, "c": 9.112}, "sites": [["La", "2g", 0, 0.5, 0.367], ["Mn", "1a", 0, 0, 0], ["Zn", "1b", 0.5, 0.5, 0], ["As", "2g", 0, 0.5, 0.8327], ["O", "1c", 0.5, 0.5, 0.5], ["O", "1d", 0, 0, 0.5]], "relaxed_in": "r²SCAN", "starting_structure": "a calculated one from the Open Quantum Materials Database"}, "values": {"electron_mass_mₑ": 0.72, "electron_masses_by_direction_mₑ": {"in the ab plane": 0.48, "along c": 50}, "electron_density_of_states_mass_mₑ": 1.4, "effective_density_of_conduction_states_at_300_K_per_cm3": 4.3e+19, "distance_to_the_next_conduction_band_of_its_spin_eV": 0.11, "hole_mass_mₑ": 1.3, "hole_masses_by_direction_mₑ": {"in the ab plane": 0.88, "along c": 15}, "hole_density_of_states_mass_mₑ": 3.3, "effective_density_of_valence_states_at_300_K_per_cm3": 1.5e+20, "distance_to_the_next_valence_band_of_its_spin_eV": 0.0}, "ground_state": {"method": "r²SCAN", "program": "dft", "energy_above_hull_meV_per_atom": 0, "magnetic_order": "antiferromagnetic"}, "notes_on_the_results": {"notes": ["The magnetic cell is twice as large as the crystal's primitive cell. That folds the bands, so the next band can be the same one, brought from another wavevector.", "The remaining notes are on the crystal's structure and ground state.", "Without a U, the gap in r²SCAN of a compound with moments on an open d shell can be several times too narrow."]}, "run_times": {"this_property": ["r²SCAN single point with band energies, 7 runs (16 atoms, 147 k-points, spin-polarised): from 9 s (bands at 2 k-points) to 2.8 min (bands at 320 k-points) on 16 vCPUs (AMD EPYC), summing to 8.3 min.", "BoltzTraP2, band interpolation and Boltzmann transport (16 atoms, 10 bands, 549 irreducible k-points): 18 s on 4 vCPUs (AMD EPYC).", "Together these used 2.2 vCPU-hours."]}}